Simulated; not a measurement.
{"formula": "BaCa2LaNi", "space_group": "P4/mmm", "property": "relaxed structure and formation energy", "method": {"name": "r²SCAN", "program": "dft", "known_error": "On magnetic metals in our tests, it missed measured formation enthalpies by 0.08 eV per atom and volumes by 2% on average. Its competing phases and elements may have used any of our builds. Put on one zero, their energies agreed within 0.13 meV per atom in nine of ten, but about one magnetic run in fifty ended in another state."}, "notes": ["A learned potential took the relaxation's first steps, and DFT finished it. No distortion of lower symmetry was looked for, except any that an order of spins or orbitals brings, so the crystal may be unstable against one.", "In our tests the cohesive energies of 22 transition metals missed by 0.4 eV per atom on average, and a compound carries its elements' errors in proportion.", "The states at the Fermi level are averaged over about 0.1 eV."], "structure": {"cell": {"a": 5.911, "c": 5.339}, "sites": [["Ba", "1a", 0, 0, 0], ["Ca", "2e", 0, 0.5, 0.5], ["La", "1c", 0.5, 0.5, 0], ["Ni", "1d", 0.5, 0.5, 0.5]], "relaxed_in": "r²SCAN", "before_relaxation": {"source": "a calculated one from the Alexandria database", "space_group": "P4/mmm", "cell": {"a": 5.883, "c": 5.398}, "sites": [["Ba", "1a", 0, 0, 0], ["Ca", "2e", 0, 0.5, 0.5], ["La", "1c", 0.5, 0.5, 0], ["Ni", "1d", 0.5, 0.5, 0.5]]}}, "values": {"formation_energy_eV_per_atom": null, "cohesive_energy_eV_per_atom": 3.02, "band_gap_eV": 0.0, "states_at_fermi_level_per_eV_per_atom": 0.73, "unenhanced_sommerfeld_coefficient_mJ_per_K2_per_mol_of_atoms": 1.73, "density_g_per_cm3": 3.69, "volume_Å3_per_atom": 37.31, "magnetic_order": "antiferromagnetic", "kind_of_order_is_decided_in_this_method": true, "net_moment_μB_per_formula_unit": 0.0, "dimensions_of_bonding": 3, "is_polar": false, "nearest_neighbours_Å": {"La–Ni": 2.67, "Ca–Ni": 2.96, "Ba–Ca": 3.98}, "neighbours": {"Ba": "8 Ca at 3.98 Å and 4 La at 4.18 Å [cuboctahedron]", "Ca": "2 Ni at 2.96 Å (180° apart), 4 Ba at 3.98 Å and 4 La at 3.98 Å", "La": "2 Ni at 2.67 Å (180° apart), 8 Ca at 3.98 Å and 4 Ba at 4.18 Å", "Ni": "2 La at 2.67 Å (180° apart) and 4 Ca at 2.96 Å"}, "energy_above_hull_meV_per_atom": null}, "notes_on_the_results": {"notes": ["The energy above the hull has no value, since the competing phases weren't searched for spins that no one atom holds, which could lower them too. Nor were the elements, so the formation energy, which such spins could change by much of its size, has no value either.", "The spin density's absolute value adds up to 0.95 μB per formula unit, and the moments within atomic spheres, without their signs, to 0.13. Before it's relaxed, this state lies 2.7 meV per atom below the one without spin, and 2.8 on a finer k-mesh. DFT often gives a metal weak moments that the real one lacks, so this one's may not be real."]}, "run_times": {"relaxation_and_ground_state": ["The learned potential PET-OMat, first guess at the structure, which DFT may not use (5 atoms): 9 s on 4 vCPUs (AMD EPYC).", "r²SCAN single point, 12 runs: from 6 s (5 atoms, 180 k-points, light settings) to 58 s (10 atoms, 128 k-points, spin-polarised, light settings) on 4 vCPUs (Intel Xeon), summing to 3.8 min.", "r²SCAN relaxation, 2 runs (5 atoms, 200 k-points, spin-polarised, 5 steps): 53 to 55 s each on 4 vCPUs (Intel Xeon).", "r²SCAN relaxation (5 atoms, 490 k-points, 4 steps): 6 s on 16 vCPUs (AMD EPYC).", "r²SCAN single point, 17 runs: from 5 s (5 atoms, 128 k-points, light settings) to 4.4 min (10 atoms, 576 k-points, spin-polarised) on 4 vCPUs (Intel Xeon), summing to 16 min.", "r²SCAN relaxation (10 atoms, 294 k-points, spin-polarised, 3 steps): 3.8 min on 4 vCPUs (Intel Xeon).", "r²SCAN single point with band energies (10 atoms, 294 k-points, bands at 72 k-points, spin-polarised): 6.8 min on 4 vCPUs (Intel Xeon).", "Together these used 2.2 vCPU-hours."]}}